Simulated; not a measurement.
{"formula": "LiSc2Ir", "space_group": "Fm-3m", "property": "Mössbauer parameters", "of": {"nucleus": "193Ir"}, "method": {"name": "r²SCAN", "program": "dft", "known_error": "In our tests its isomer shifts missed 7 measured ones by 0.12 mm/s on average, of a range of 2.5, but none was in an alloy."}, "notes": ["The parameters are for atoms at rest. They are calculated with harder PAW data than usual. Velocities are for the γ ray of 73 keV.", "The isomer shift is against Ir metal, from the density at the nucleus by a straight line that is fitted to the measured shifts of 7 sites. So few sites make the known error itself unsure, and five of them are complex ions, which we calculated in salts of our own choice.", "The values leave out spin–orbit coupling."], "values": {"sites": {"Ir": {"isomer_shift_mm_per_s": 2.18, "quadrupole_splitting_mm_per_s": 0}}}, "structure": {"cell": {"a": 6.519}, "sites": [["Li", "4a", 0, 0, 0], ["Sc", "8c", 0.25, 0.25, 0.25], ["Ir", "4b", 0.5, 0.5, 0.5]], "relaxed_in": "r²SCAN", "starting_structure": "a calculated one from the Materials Project"}, "ground_state": {"method": "r²SCAN", "program": "dft", "energy_above_hull_meV_per_atom": 0, "magnetic_order": "none"}, "notes_on_the_results": {"notes": ["By Löwdin's projections, Ir's d orbitals hold 8.19 electrons. These counts move charge from anions to cations, so they compare only between sites with like neighbours, and to about 0.03 electron."]}, "run_times": {"this_property": ["r²SCAN single point with electric field gradients, 2 runs (4 atoms, 800 eV cutoff): 37 s (18×18×18 k-mesh) and 74 s (24×24×24 k-mesh) on 4 vCPUs (Intel Xeon).", "r²SCAN single point (4 atoms, 15×15×15 k-mesh): 11 s on 4 vCPUs (Intel Xeon).", "Together these used 8.1 vCPU-minutes."]}}